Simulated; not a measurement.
{"material": "amorphous B₂Si₂O₇ on GaN", "family": "amorphous insulators on GaN and silicon carbide", "design": {"channel": "GaN", "host": "B", "guest": "Si", "share": 0.5, "nitrogen": 0}, "what": "one periodic stack of amorphous B₂Si₂O₇ and GaN(0001), with two interfaces", "formula": "Ga120B24H18N120O93Si24", "method": "Quenched from the melt with the learned potential PET-MAD, and partly relaxed in r²SCAN with the channel's inner planes held. The barriers use this stack's line-up, HSE06 edges for the channel, and dielectric-dependent PBE0 edges for the vibrating glass. The channel is two mirrored halves, whose backs are capped with hydrogen and face each other across a gap.", "check_against_measurements": {"summary": "Barriers for holes were compared with 18 photoemission values from three groups, mostly of simple oxides on GaN. A change of insulator within one group's values was 0.63 eV off, against 1.03 eV for predicting no change, but among the metal oxides alone it was hardly better than predicting no change. Barriers for electrons failed the same check (1.6 eV off, no better than no change), and oxynitrides, the interface's own dipole and the other properties are unchecked.", "properties": {"barrier for holes": {"bar": "missed, with an error in a change of 0.63 eV, where 0.5 was allowed and predicting no change gives 1.03", "least_change_taken_as_resolved": "0.65 eV"}}, "failed": {"barrier for electrons": "an error in a change of 1.63 eV, against a bar of 0.50 and 1.60 for predicting no change"}}, "known_limit": "Against 12 measured cases on GaN and SiC, ten of this method's conduction edges were within about 0.8 eV, as often high as low. MgO's was about 3 eV too low, and that of an oxide of Al and Ti 1.5 eV too high. So a change in the barrier for electrons between insulators was no better than predicting none.", "caveats": ["By our own rule, a cell is partly crystallised if its cations' strongest Bragg peak is over half a perfect crystal's. Glassy ones have 0.15 to 0.4 of it, and some lie between.", "The hybrid's gaps of these glasses can miss those of real films by about 2 eV either way. Silica's is 9.9 eV against a measured 8.9 (Afanas'ev and Stesmans, 2000), and MgO's barriers on GaN are 2.3 eV for holes and 0.1 for electrons, against a measured 1.2 and 2.8 (Supardan and colleagues, 2019)."], "against_photoemission": "This very pair wasn't compared. In the check's SiO₂ on GaN, the barrier for holes is within 0.1 eV of the median of 2 series of measurements (whose values span 1.2 eV). This design may miss by another amount.", "quench_ps": 13.8, "partly_crystallised": false, "strongest_bragg_peak_of_the_cations": 0.159, "barriers_ev": {"electrons": 3.953, "holes": 3.319}, "r2scan_gap_at_one_k_point_ev": 2.356, "largest_force_left_ev_angstrom": 0.022, "structure_from_learned_potential": {"lattice_angstrom": [[9.567, 5.524, 0.0], [-9.567, 5.524, 0.0], [0.0, 0.0, 48.029]], "sites_fractional": [["Ga", 0.9965, 0.4964, 0.5833], ["Ga", 0.1632, 0.8318, 0.5847], ["Ga", 0.9914, 0.0118, 0.5889], ["Ga", 0.148, 0.3173, 0.5841], ["Ga", 0.3301, 0.6667, 0.5865], ["Ga", 0.3327, 0.1619, 0.5819], ["Ga", 0.5067, 0.5027, 0.5838], ["Ga", 0.6607, 0.8333, 0.5826], ["Ga", 0.4974, 0.0017, 0.5856], ["Ga", 0.6633, 0.3407, 0.5815], ["Ga", 0.8335, 0.6763, 0.5787], ["Ga", 0.8545, 0.1773, 0.585], ["N", 0.162, 0.664, 0.571], ["N", 0.3316, 0.9952, 0.5701], ["N", 0.168, 0.1617, 0.5708], ["N", 0.3302, 0.4947, 0.5746], ["N", 0.4924, 0.8348, 0.571], ["N", 0.4961, 0.3308, 0.5689], ["N", 0.6653, 0.669, 0.5687], ["N", 0.8235, 0.9973, 0.5703], ["N", 0.673, 0.1727, 0.5745], ["N", 0.8314, 0.5054, 0.5712], ["N", 0.0018, 0.8404, 0.5712], ["N", 0.0025, 0.3424, 0.5671], ["Ga", 0.1663, 0.6663, 0.5307], ["Ga", 0.333, 0.9987, 0.53], ["Ga", 0.1659, 0.1652, 0.5305], ["Ga", 0.3319, 0.499, 0.5316], ["Ga", 0.4983, 0.8335, 0.5306], ["Ga", 0.4988, 0.3327, 0.529], ["Ga", 0.6659, 0.6672, 0.5288], ["Ga", 0.8331, 0.9996, 0.5305], ["Ga", 0.6681, 0.1662, 0.5312], ["Ga", 0.8342, 0.5004, 0.5295], ["Ga", 0.0025, 0.8368, 0.5305], ["Ga", 0.0002, 0.3339, 0.5285], ["N", 0.0, 0.5, 0.5168], ["N", 0.1667, 0.8333, 0.5168], ["N", 0.0, 0.0, 0.5168], ["N", 0.1667, 0.3333, 0.5168], ["N", 0.3333, 0.6667, 0.5168], ["N", 0.3333, 0.1667, 0.5168], ["N", 0.5, 0.5, 0.5168], ["N", 0.6667, 0.8333, 0.5168], ["N", 0.5, 0.0, 0.5168], ["N", 0.6667, 0.3333, 0.5168], ["N", 0.8333, 0.6667, 0.5168], ["N", 0.8333, 0.1667, 0.5168], ["Ga", 0.0, 0.5, 0.476], ["Ga", 0.1667, 0.8333, 0.476], ["Ga", 0.0, 0.0, 0.476], ["Ga", 0.1667, 0.3333, 0.476], ["Ga", 0.3333, 0.6667, 0.476], ["Ga", 0.3333, 0.1667, 0.476], ["Ga", 0.5, 0.5, 0.476], ["Ga", 0.6667, 0.8333, 0.476], ["Ga", 0.5, 0.0, 0.476], ["Ga", 0.6667, 0.3333, 0.476], ["Ga", 0.8333, 0.6667, 0.476], ["Ga", 0.8333, 0.1667, 0.476], ["N", 0.1667, 0.6667, 0.4627], ["N", 0.3333, 1.0, 0.4627], ["N", 0.1667, 0.1667, 0.4627], ["N", 0.3333, 0.5, 0.4627], ["N", 0.5, 0.8333, 0.4627], ["N", 0.5, 0.3333, 0.4627], ["N", 0.6667, 0.6667, 0.4627], ["N", 0.8333, 1.0, 0.4627], ["N", 0.6667, 0.1667, 0.4627], ["N", 0.8333, 0.5, 0.4627], ["N", 0.0, 0.8333, 0.4627], ["N", 1.0, 0.3333, 0.4627], ["Ga", 0.1667, 0.6667, 0.422], ["Ga", 0.3333, 1.0, 0.422], ["Ga", 0.1667, 0.1667, 0.422], ["Ga", 0.3333, 0.5, 0.422], ["Ga", 0.5, 0.8333, 0.422], ["Ga", 0.5, 0.3333, 0.422], ["Ga", 0.6667, 0.6667, 0.422], ["Ga", 0.8333, 1.0, 0.422], ["Ga", 0.6667, 0.1667, 0.422], ["Ga", 0.8333, 0.5, 0.422], ["Ga", 0.0, 0.8333, 0.422], ["Ga", 1.0, 0.3333, 0.422], ["N", 0.0, 0.5, 0.4086], ["N", 0.1667, 0.8333, 0.4086], ["N", 0.0, 0.0, 0.4086], ["N", 0.1667, 0.3333, 0.4086], ["N", 0.3333, 0.6667, 0.4086], ["N", 0.3333, 0.1667, 0.4086], ["N", 0.5, 0.5, 0.4086], ["N", 0.6667, 0.8333, 0.4086], ["N", 0.5, 0.0, 0.4086], ["N", 0.6667, 0.3333, 0.4086], ["N", 0.8333, 0.6667, 0.4086], ["N", 0.8333, 0.1667, 0.4086], ["Ga", 0.0, 0.5, 0.3679], ["Ga", 0.1667, 0.8333, 0.3679], ["Ga", 0.0, 0.0, 0.3679], ["Ga", 0.1667, 0.3333, 0.3679], ["Ga", 0.3333, 0.6667, 0.3679], ["Ga", 0.3333, 0.1667, 0.3679], ["Ga", 0.5, 0.5, 0.3679], ["Ga", 0.6667, 0.8333, 0.3679], ["Ga", 0.5, 0.0, 0.3679], ["Ga", 0.6667, 0.3333, 0.3679], ["Ga", 0.8333, 0.6667, 0.3679], ["Ga", 0.8333, 0.1667, 0.3679], ["N", 0.1667, 0.6667, 0.3546], ["N", 0.3333, 1.0, 0.3546], ["N", 0.1667, 0.1667, 0.3546], ["N", 0.3333, 0.5, 0.3546], ["N", 0.5, 0.8333, 0.3546], ["N", 0.5, 0.3333, 0.3546], ["N", 0.6667, 0.6667, 0.3546], ["N", 0.8333, 1.0, 0.3546], ["N", 0.6667, 0.1667, 0.3546], ["N", 0.8333, 0.5, 0.3546], ["N", 0.0, 0.8333, 0.3546], ["N", 1.0, 0.3333, 0.3546], ["H", 0.3333, 1.0, 0.3333], ["H", 0.1667, 0.1667, 0.3333], ["H", 0.3333, 0.5, 0.3333], ["H", 0.5, 0.8333, 0.3333], ["H", 0.6667, 0.6667, 0.3333], ["H", 0.6667, 0.1667, 0.3333], ["H", 0.8333, 0.5, 0.3333], ["H", 0.0, 0.8333, 0.3333], ["H", 1.0, 0.3333, 0.3333], ["Ga", 0.0024, 0.4963, 0.0009], ["Ga", 0.1649, 0.8271, 0.9994], ["Ga", 0.0018, 0.9991, 0.999], ["Ga", 0.1652, 0.3302, 0.9991], ["Ga", 0.3304, 0.6635, 0.0011], ["Ga", 0.3338, 0.1639, 0.0006], ["Ga", 0.499, 0.4974, 0.0006], ["Ga", 0.6654, 0.8423, 0.0007], ["Ga", 0.5027, 0.9968, 0.0], ["Ga", 0.6612, 0.3283, 0.9991], ["Ga", 0.8346, 0.668, 0.006], ["Ga", 0.8319, 0.1653, 0.9982], ["N", 0.1632, 0.6618, 0.0148], ["N", 0.3322, 0.9929, 0.013], ["N", 0.1672, 0.1646, 0.0127], ["N", 0.3321, 0.497, 0.0131], ["N", 0.4946, 0.8282, 0.0148], ["N", 0.4998, 0.3329, 0.0144], ["N", 0.6675, 0.6719, 0.0123], ["N", 0.8386, 0.0024, 0.0131], ["N", 0.6663, 0.1648, 0.0132], ["N", 0.8319, 0.4972, 0.0115], ["N", 0.0017, 0.8326, 0.014], ["N", 0.9991, 0.3307, 0.0141], ["Ga", 0.1665, 0.6663, 0.0545], ["Ga", 0.3335, 0.9987, 0.0536], ["Ga", 0.1669, 0.1669, 0.0535], ["Ga", 0.3323, 0.4992, 0.0537], ["Ga", 0.4987, 0.8328, 0.0547], ["Ga", 0.4999, 0.3328, 0.0542], ["Ga", 0.6652, 0.6676, 0.0544], ["Ga", 0.835, 0.0015, 0.0536], ["Ga", 0.667, 0.166, 0.0536], ["Ga", 0.8332, 0.4977, 0.0542], ["Ga", 0.0023, 0.8352, 0.0546], ["Ga", 0.0001, 0.3325, 0.054], ["N", 0.0, 0.5, 0.0674], ["N", 0.1667, 0.8333, 0.0674], ["N", 0.0, 0.0, 0.0674], ["N", 0.1667, 0.3333, 0.0674], ["N", 0.3333, 0.6667, 0.0674], ["N", 0.3333, 0.1667, 0.0674], ["N", 0.5, 0.5, 0.0674], ["N", 0.6667, 0.8333, 0.0674], ["N", 0.5, 0.0, 0.0674], ["N", 0.6667, 0.3333, 0.0674], ["N", 0.8333, 0.6667, 0.0674], ["N", 0.8333, 0.1667, 0.0674], ["Ga", 0.0, 0.5, 0.1081], ["Ga", 0.1667, 0.8333, 0.1081], ["Ga", 0.0, 0.0, 0.1081], ["Ga", 0.1667, 0.3333, 0.1081], ["Ga", 0.3333, 0.6667, 0.1081], ["Ga", 0.3333, 0.1667, 0.1081], ["Ga", 0.5, 0.5, 0.1081], ["Ga", 0.6667, 0.8333, 0.1081], ["Ga", 0.5, 0.0, 0.1081], ["Ga", 0.6667, 0.3333, 0.1081], ["Ga", 0.8333, 0.6667, 0.1081], ["Ga", 0.8333, 0.1667, 0.1081], ["N", 0.1667, 0.6667, 0.1215], ["N", 0.3333, 1.0, 0.1215], ["N", 0.1667, 0.1667, 0.1215], ["N", 0.3333, 0.5, 0.1215], ["N", 0.5, 0.8333, 0.1215], ["N", 0.5, 0.3333, 0.1215], ["N", 0.6667, 0.6667, 0.1215], ["N", 0.8333, 1.0, 0.1215], ["N", 0.6667, 0.1667, 0.1215], ["N", 0.8333, 0.5, 0.1215], ["N", 0.0, 0.8333, 0.1215], ["N", 1.0, 0.3333, 0.1215], ["Ga", 0.1667, 0.6667, 0.1622], ["Ga", 0.3333, 1.0, 0.1622], ["Ga", 0.1667, 0.1667, 0.1622], ["Ga", 0.3333, 0.5, 0.1622], ["Ga", 0.5, 0.8333, 0.1622], ["Ga", 0.5, 0.3333, 0.1622], ["Ga", 0.6667, 0.6667, 0.1622], ["Ga", 0.8333, 1.0, 0.1622], ["Ga", 0.6667, 0.1667, 0.1622], ["Ga", 0.8333, 0.5, 0.1622], ["Ga", 0.0, 0.8333, 0.1622], ["Ga", 1.0, 0.3333, 0.1622], ["N", 0.0, 0.5, 0.1756], ["N", 0.1667, 0.8333, 0.1756], ["N", 0.0, 0.0, 0.1756], ["N", 0.1667, 0.3333, 0.1756], ["N", 0.3333, 0.6667, 0.1756], ["N", 0.3333, 0.1667, 0.1756], ["N", 0.5, 0.5, 0.1756], ["N", 0.6667, 0.8333, 0.1756], ["N", 0.5, 0.0, 0.1756], ["N", 0.6667, 0.3333, 0.1756], ["N", 0.8333, 0.6667, 0.1756], ["N", 0.8333, 0.1667, 0.1756], ["Ga", 0.0, 0.5, 0.2163], ["Ga", 0.1667, 0.8333, 0.2163], ["Ga", 0.0, 0.0, 0.2163], ["Ga", 0.1667, 0.3333, 0.2163], ["Ga", 0.3333, 0.6667, 0.2163], ["Ga", 0.3333, 0.1667, 0.2163], ["Ga", 0.5, 0.5, 0.2163], ["Ga", 0.6667, 0.8333, 0.2163], ["Ga", 0.5, 0.0, 0.2163], ["Ga", 0.6667, 0.3333, 0.2163], ["Ga", 0.8333, 0.6667, 0.2163], ["Ga", 0.8333, 0.1667, 0.2163], ["N", 0.1667, 0.6667, 0.2296], ["N", 0.3333, 1.0, 0.2296], ["N", 0.1667, 0.1667, 0.2296], ["N", 0.3333, 0.5, 0.2296], ["N", 0.5, 0.8333, 0.2296], ["N", 0.5, 0.3333, 0.2296], ["N", 0.6667, 0.6667, 0.2296], ["N", 0.8333, 1.0, 0.2296], ["N", 0.6667, 0.1667, 0.2296], ["N", 0.8333, 0.5, 0.2296], ["N", 0.0, 0.8333, 0.2296], ["N", 1.0, 0.3333, 0.2296], ["H", 0.3333, 1.0, 0.2509], ["H", 0.1667, 0.1667, 0.2509], ["H", 0.3333, 0.5, 0.2509], ["H", 0.5, 0.8333, 0.2509], ["H", 0.6667, 0.6667, 0.2509], ["H", 0.6667, 0.1667, 0.2509], ["H", 0.8333, 0.5, 0.2509], ["H", 0.0, 0.8333, 0.2509], ["H", 1.0, 0.3333, 0.2509], ["O", 0.5047, 0.4879, 0.9635], ["O", 0.9863, 0.2781, 0.7413], ["B", 0.6358, 0.2747, 0.7517], ["O", 0.862, 0.2263, 0.962], ["O", 0.6458, 0.2812, 0.7798], ["O", 0.6058, 0.0287, 0.7958], ["O", 0.3835, 0.0873, 0.665], ["O", 0.5873, 0.1484, 0.7388], ["B", 0.062, 0.9123, 0.8936], ["O", 0.659, 0.2282, 0.6918], ["O", 0.3465, 0.5484, 0.6845], ["Si", 0.9833, 0.0384, 0.8136], ["O", 0.9213, 0.6698, 0.768], ["Si", 0.4028, 0.2501, 0.6726], ["O", 0.8462, 0.0481, 0.8065], ["B", 0.3561, 0.5802, 0.7122], ["Si", 0.1477, 0.3412, 0.7318], ["O", 0.6524, 0.8186, 0.7835], ["B", 0.0056, 0.2934, 0.8886], ["O", 0.2431, 0.9942, 0.8416], ["O", 0.2334, 0.7792, 0.8515], ["O", 0.3586, 0.1544, 0.6197], ["O", 0.4478, 0.5668, 0.8712], ["Si", 0.5642, 0.7275, 0.8649], ["O", 0.7631, 0.0463, 0.7539], ["O", 0.9927, 0.1098, 0.6618], ["B", 0.5913, 0.9692, 0.9496], ["Si", 0.0025, 0.4264, 0.6479], ["Si", 0.1122, 0.8383, 0.7306], ["O", 0.1086, 0.147, 0.7945], ["B", 0.222, 0.594, 0.8994], ["O", 0.4325, 0.2814, 0.7057], ["Si", 0.546, 0.4193, 0.7235], ["Si", 0.1276, 0.2568, 0.668], ["O", 0.4954, 0.9914, 0.7017], ["O", 0.4642, 0.0099, 0.8804], ["O", 0.473, 0.4471, 0.7497], ["O", 0.101, 0.7542, 0.8061], ["O", 0.3196, 0.6849, 0.9636], ["B", 0.5408, 0.4596, 0.6391], ["Si", 0.3507, 0.948, 0.6866], ["O", 0.2959, 0.667, 0.6236], ["O", 0.9434, 0.0277, 0.721], ["O", 0.4616, 0.5186, 0.6458], ["O", 0.0812, 0.8302, 0.875], ["O", 0.3518, 0.1456, 0.9639], ["O", 0.0443, 0.5505, 0.7792], ["O", 0.8538, 0.8526, 0.6746], ["O", 0.2414, 0.9352, 0.7102], ["B", 0.3738, 0.108, 0.84], ["O", 0.6827, 0.0476, 0.8628], ["O", 0.014, 0.961, 0.9629], ["O", 0.6548, 0.9515, 0.972], ["O", 0.4749, 0.1919, 0.9166], ["O", 0.137, 0.3204, 0.9614], ["O", 0.7244, 0.7926, 0.7228], ["O", 0.1623, 0.8151, 0.6226], ["Si", 0.7578, 0.2183, 0.8595], ["O", 0.9723, 0.8086, 0.7153], ["O", 0.0967, 0.6846, 0.7371], ["O", 0.5905, 0.7568, 0.6164], ["O", 0.9276, 0.9101, 0.6217], ["B", 0.1736, 0.6378, 0.8506], ["Si", 0.6113, 0.1721, 0.8053], ["O", 0.6343, 0.3048, 0.9618], ["O", 0.6831, 0.7887, 0.8891], ["O", 0.096, 0.2477, 0.8827], ["O", 0.1382, 0.2833, 0.7009], ["Si", 0.882, 0.9611, 0.6491], ["O", 0.5387, 0.7471, 0.6642], ["O", 0.1741, 0.6592, 0.9166], ["O", 0.933, 0.4078, 0.6174], ["O", 0.1297, 0.9158, 0.7609], ["Si", 0.8752, 0.1226, 0.7297], ["Si", 0.4938, 0.1775, 0.9492], ["Si", 0.51, 0.1745, 0.8853], ["Si", 0.6946, 0.8437, 0.9208], ["O", 0.6283, 0.7363, 0.8346], ["O", 0.9177, 0.2895, 0.8682], ["B", 0.0865, 0.6222, 0.8041], ["O", 0.4822, 0.6772, 0.7231], ["O", 0.0008, 0.1833, 0.6074], ["Si", 0.0104, 0.335, 0.9486], ["O", 0.603, 0.5613, 0.7053], ["O", 0.0758, 0.5902, 0.6558], ["O", 0.8802, 0.337, 0.6702], ["O", 0.0005, 0.8594, 0.9186], ["B", 0.1854, 0.8691, 0.8556], ["O", 0.6034, 0.9256, 0.9238], ["O", 0.1107, 0.0513, 0.889], ["O", 0.7362, 0.2529, 0.8278], ["O", 0.6064, 0.4837, 0.614], ["O", 0.6763, 0.2703, 0.8801], ["O", 0.043, 0.4982, 0.9605], ["O", 0.2453, 0.5092, 0.73], ["B", 0.584, 0.1233, 0.711], ["O", 0.2993, 0.8157, 0.6676], ["O", 0.4205, 0.2019, 0.862], ["O", 0.5084, 0.0301, 0.9566], ["B", 0.411, 0.5344, 0.8986], ["Si", 0.1755, 0.6625, 0.9503], ["O", 0.7306, 0.9535, 0.6447], ["B", 0.7861, 0.239, 0.6871], ["O", 0.4761, 0.0184, 0.6243], ["B", 0.6179, 0.8199, 0.6413], ["O", 0.6337, 0.7134, 0.943], ["O", 0.6649, 0.3912, 0.7364], ["B", 0.5415, 0.5689, 0.9411], ["O", 0.0014, 0.3408, 0.915], ["B", 0.0136, 0.6237, 0.76], ["B", 0.5457, 0.9593, 0.8703], ["O", 0.1801, 0.5635, 0.8724], ["B", 0.6028, 0.6786, 0.7167], ["O", 0.265, 0.2449, 0.6615], ["B", 0.4489, 0.6062, 0.6643], ["O", 0.8533, 0.9525, 0.9291], ["O", 0.4211, 0.5806, 0.7935], ["O", 0.1186, 0.3766, 0.6504], ["O", 0.4589, 0.1271, 0.8179], ["O", 0.017, 0.0738, 0.846], ["Si", 0.4618, 0.4625, 0.7827], ["O", 0.1294, 0.7672, 0.9632], ["O", 0.1132, 0.5653, 0.8266], ["Si", 0.5863, 0.6831, 0.803], ["O", 0.6205, 0.5558, 0.796], ["Si", 0.2085, 0.7227, 0.6409], ["Si", 0.7171, 0.9854, 0.7847], ["Si", 0.0245, 0.8131, 0.7856], ["B", 0.0751, 0.1245, 0.8715], ["O", 0.2102, 0.2752, 0.7536], ["O", 0.9563, 0.884, 0.8043], ["B", 0.9601, 0.9282, 0.9373], ["O", 0.4871, 0.8192, 0.8669], ["O", 0.3059, 0.5478, 0.9105], ["O", 0.3474, 0.3091, 0.794], ["O", 0.4952, 0.5101, 0.9154], ["Si", 0.8747, 0.8718, 0.7077], ["B", 0.4067, 0.0812, 0.6326], ["O", 0.8065, 0.1435, 0.7017], ["O", 0.542, 0.3611, 0.6564], ["B", 0.2205, 0.2421, 0.7804]]}, "structure_after_r2scan": {"lattice_angstrom": [[9.567, 5.524, 0.0], [-9.567, 5.524, 0.0], [0.0, 0.0, 48.029]], "sites_fractional": [["Ga", 0.0004, 0.4988, 0.5834], ["Ga", 0.1653, 0.8327, 0.5848], ["Ga", 0.9946, 0.0135, 0.5892], ["Ga", 0.1488, 0.3187, 0.5843], ["Ga", 0.332, 0.6687, 0.5867], ["Ga", 0.3339, 0.1632, 0.5821], ["Ga", 0.5083, 0.5018, 0.5833], ["Ga", 0.6628, 0.8361, 0.5825], ["Ga", 0.4995, 0.004, 0.5857], ["Ga", 0.6653, 0.3428, 0.5821], ["Ga", 0.8338, 0.6761, 0.5795], ["Ga", 0.8561, 0.1775, 0.585], ["N", 0.1651, 0.6659, 0.571], ["N", 0.3333, 0.9969, 0.5702], ["N", 0.169, 0.1632, 0.5709], ["N", 0.3319, 0.496, 0.5749], ["N", 0.4942, 0.8364, 0.5711], ["N", 0.4977, 0.3311, 0.5688], ["N", 0.666, 0.6707, 0.569], ["N", 0.8276, 0.9991, 0.5704], ["N", 0.6751, 0.1746, 0.5746], ["N", 0.8339, 0.5064, 0.5714], ["N", 0.0025, 0.8403, 0.5716], ["N", 0.0031, 0.3428, 0.5671], ["Ga", 0.1667, 0.6667, 0.5307], ["Ga", 0.3332, 0.9988, 0.5302], ["Ga", 0.166, 0.1654, 0.5306], ["Ga", 0.3318, 0.4991, 0.5317], ["Ga", 0.4983, 0.8338, 0.5307], ["Ga", 0.4989, 0.3325, 0.529], ["Ga", 0.6662, 0.6676, 0.5289], ["Ga", 0.8336, 0.9999, 0.5305], ["Ga", 0.6685, 0.1667, 0.5314], ["Ga", 0.8345, 0.5007, 0.5297], ["Ga", 0.0024, 0.8366, 0.5308], ["Ga", 0.0004, 0.3341, 0.5285], ["N", 0.0, 0.5, 0.5168], ["N", 0.1667, 0.8333, 0.5168], ["N", 0.0, 0.0, 0.5168], ["N", 0.1667, 0.3333, 0.5168], ["N", 0.3333, 0.6667, 0.5168], ["N", 0.3333, 0.1667, 0.5168], ["N", 0.5, 0.5, 0.5168], ["N", 0.6667, 0.8333, 0.5168], ["N", 0.5, 0.0, 0.5168], ["N", 0.6667, 0.3333, 0.5168], ["N", 0.8333, 0.6667, 0.5168], ["N", 0.8333, 0.1667, 0.5168], ["Ga", 0.0, 0.5, 0.476], ["Ga", 0.1667, 0.8333, 0.476], ["Ga", 0.0, 0.0, 0.476], ["Ga", 0.1667, 0.3333, 0.476], ["Ga", 0.3333, 0.6667, 0.476], ["Ga", 0.3333, 0.1667, 0.476], ["Ga", 0.5, 0.5, 0.476], ["Ga", 0.6667, 0.8333, 0.476], ["Ga", 0.5, 0.0, 0.476], ["Ga", 0.6667, 0.3333, 0.476], ["Ga", 0.8333, 0.6667, 0.476], ["Ga", 0.8333, 0.1667, 0.476], ["N", 0.1667, 0.6667, 0.4627], ["N", 0.3333, 1.0, 0.4627], ["N", 0.1667, 0.1667, 0.4627], ["N", 0.3333, 0.5, 0.4627], ["N", 0.5, 0.8333, 0.4627], ["N", 0.5, 0.3333, 0.4627], ["N", 0.6667, 0.6667, 0.4627], ["N", 0.8333, 1.0, 0.4627], ["N", 0.6667, 0.1667, 0.4627], ["N", 0.8333, 0.5, 0.4627], ["N", 0.0, 0.8333, 0.4627], ["N", 1.0, 0.3333, 0.4627], ["Ga", 0.1667, 0.6667, 0.422], ["Ga", 0.3333, 1.0, 0.422], ["Ga", 0.1667, 0.1667, 0.422], ["Ga", 0.3333, 0.5, 0.422], ["Ga", 0.5, 0.8333, 0.422], ["Ga", 0.5, 0.3333, 0.422], ["Ga", 0.6667, 0.6667, 0.422], ["Ga", 0.8333, 1.0, 0.422], ["Ga", 0.6667, 0.1667, 0.422], ["Ga", 0.8333, 0.5, 0.422], ["Ga", 0.0, 0.8333, 0.422], ["Ga", 1.0, 0.3333, 0.422], ["N", 0.0, 0.5, 0.4086], ["N", 0.1667, 0.8333, 0.4086], ["N", 0.0, 0.0, 0.4086], ["N", 0.1667, 0.3333, 0.4086], ["N", 0.3333, 0.6667, 0.4086], ["N", 0.3333, 0.1667, 0.4086], ["N", 0.5, 0.5, 0.4086], ["N", 0.6667, 0.8333, 0.4086], ["N", 0.5, 0.0, 0.4086], ["N", 0.6667, 0.3333, 0.4086], ["N", 0.8333, 0.6667, 0.4086], ["N", 0.8333, 0.1667, 0.4086], ["Ga", 0.0, 0.5, 0.3679], ["Ga", 0.1667, 0.8333, 0.3679], ["Ga", 0.0, 0.0, 0.3679], ["Ga", 0.1667, 0.3333, 0.3679], ["Ga", 0.3333, 0.6667, 0.3679], ["Ga", 0.3333, 0.1667, 0.3679], ["Ga", 0.5, 0.5, 0.3679], ["Ga", 0.6667, 0.8333, 0.3679], ["Ga", 0.5, 0.0, 0.3679], ["Ga", 0.6667, 0.3333, 0.3679], ["Ga", 0.8333, 0.6667, 0.3679], ["Ga", 0.8333, 0.1667, 0.3679], ["N", 0.1667, 0.6667, 0.3546], ["N", 0.3333, 1.0, 0.3546], ["N", 0.1667, 0.1667, 0.3546], ["N", 0.3333, 0.5, 0.3546], ["N", 0.5, 0.8333, 0.3546], ["N", 0.5, 0.3333, 0.3546], ["N", 0.6667, 0.6667, 0.3546], ["N", 0.8333, 1.0, 0.3546], ["N", 0.6667, 0.1667, 0.3546], ["N", 0.8333, 0.5, 0.3546], ["N", 0.0, 0.8333, 0.3546], ["N", 1.0, 0.3333, 0.3546], ["H", 0.3333, 1.0, 0.3333], ["H", 0.1667, 0.1667, 0.3333], ["H", 0.3333, 0.5, 0.3333], ["H", 0.5, 0.8333, 0.3333], ["H", 0.6667, 0.6667, 0.3333], ["H", 0.6667, 0.1667, 0.3333], ["H", 0.8333, 0.5, 0.3333], ["H", 0.0, 0.8333, 0.3333], ["H", 1.0, 0.3333, 0.3333], ["Ga", 0.0039, 0.4979, 0.001], ["Ga", 0.1663, 0.8288, 0.9993], ["Ga", 0.0028, 0.9996, 0.9992], ["Ga", 0.1665, 0.3309, 0.9993], ["Ga", 0.3316, 0.6645, 0.0014], ["Ga", 0.3345, 0.1646, 0.0007], ["Ga", 0.4994, 0.4981, 0.0001], ["Ga", 0.6652, 0.8433, 0.0005], ["Ga", 0.5055, 0.9968, 0.9998], ["Ga", 0.6615, 0.3291, 0.9991], ["Ga", 0.8358, 0.6693, 0.0057], ["Ga", 0.8334, 0.1679, 0.9979], ["N", 0.1642, 0.6631, 0.0149], ["N", 0.3346, 0.9942, 0.0128], ["N", 0.1678, 0.1652, 0.0129], ["N", 0.3331, 0.4976, 0.0131], ["N", 0.4953, 0.8282, 0.0153], ["N", 0.5007, 0.3344, 0.0143], ["N", 0.6683, 0.6728, 0.012], ["N", 0.8387, 0.0034, 0.0127], ["N", 0.6677, 0.1663, 0.0131], ["N", 0.8329, 0.4983, 0.0115], ["N", 0.0031, 0.8333, 0.0141], ["N", 0.0004, 0.3323, 0.0141], ["Ga", 0.1666, 0.6665, 0.0545], ["Ga", 0.3338, 0.9988, 0.0535], ["Ga", 0.167, 0.1671, 0.0536], ["Ga", 0.3324, 0.4993, 0.0537], ["Ga", 0.4987, 0.8329, 0.0549], ["Ga", 0.4999, 0.3331, 0.0541], ["Ga", 0.6651, 0.6677, 0.0542], ["Ga", 0.8349, 0.0017, 0.0535], ["Ga", 0.6671, 0.1662, 0.0536], ["Ga", 0.8332, 0.4978, 0.0541], ["Ga", 0.0024, 0.8352, 0.0547], ["Ga", 0.0002, 0.3326, 0.054], ["N", 0.0, 0.5, 0.0674], ["N", 0.1667, 0.8333, 0.0674], ["N", 0.0, 0.0, 0.0674], ["N", 0.1667, 0.3333, 0.0674], ["N", 0.3333, 0.6667, 0.0674], ["N", 0.3333, 0.1667, 0.0674], ["N", 0.5, 0.5, 0.0674], ["N", 0.6667, 0.8333, 0.0674], ["N", 0.5, 0.0, 0.0674], ["N", 0.6667, 0.3333, 0.0674], ["N", 0.8333, 0.6667, 0.0674], ["N", 0.8333, 0.1667, 0.0674], ["Ga", 0.0, 0.5, 0.1081], ["Ga", 0.1667, 0.8333, 0.1081], ["Ga", 0.0, 0.0, 0.1081], ["Ga", 0.1667, 0.3333, 0.1081], ["Ga", 0.3333, 0.6667, 0.1081], ["Ga", 0.3333, 0.1667, 0.1081], ["Ga", 0.5, 0.5, 0.1081], ["Ga", 0.6667, 0.8333, 0.1081], ["Ga", 0.5, 0.0, 0.1081], ["Ga", 0.6667, 0.3333, 0.1081], ["Ga", 0.8333, 0.6667, 0.1081], ["Ga", 0.8333, 0.1667, 0.1081], ["N", 0.1667, 0.6667, 0.1215], ["N", 0.3333, 1.0, 0.1215], ["N", 0.1667, 0.1667, 0.1215], ["N", 0.3333, 0.5, 0.1215], ["N", 0.5, 0.8333, 0.1215], ["N", 0.5, 0.3333, 0.1215], ["N", 0.6667, 0.6667, 0.1215], ["N", 0.8333, 1.0, 0.1215], ["N", 0.6667, 0.1667, 0.1215], ["N", 0.8333, 0.5, 0.1215], ["N", 0.0, 0.8333, 0.1215], ["N", 1.0, 0.3333, 0.1215], ["Ga", 0.1667, 0.6667, 0.1622], ["Ga", 0.3333, 1.0, 0.1622], ["Ga", 0.1667, 0.1667, 0.1622], ["Ga", 0.3333, 0.5, 0.1622], ["Ga", 0.5, 0.8333, 0.1622], ["Ga", 0.5, 0.3333, 0.1622], ["Ga", 0.6667, 0.6667, 0.1622], ["Ga", 0.8333, 1.0, 0.1622], ["Ga", 0.6667, 0.1667, 0.1622], ["Ga", 0.8333, 0.5, 0.1622], ["Ga", 0.0, 0.8333, 0.1622], ["Ga", 1.0, 0.3333, 0.1622], ["N", 0.0, 0.5, 0.1756], ["N", 0.1667, 0.8333, 0.1756], ["N", 0.0, 0.0, 0.1756], ["N", 0.1667, 0.3333, 0.1756], ["N", 0.3333, 0.6667, 0.1756], ["N", 0.3333, 0.1667, 0.1756], ["N", 0.5, 0.5, 0.1756], ["N", 0.6667, 0.8333, 0.1756], ["N", 0.5, 0.0, 0.1756], ["N", 0.6667, 0.3333, 0.1756], ["N", 0.8333, 0.6667, 0.1756], ["N", 0.8333, 0.1667, 0.1756], ["Ga", 0.0, 0.5, 0.2163], ["Ga", 0.1667, 0.8333, 0.2163], ["Ga", 0.0, 0.0, 0.2163], ["Ga", 0.1667, 0.3333, 0.2163], ["Ga", 0.3333, 0.6667, 0.2163], ["Ga", 0.3333, 0.1667, 0.2163], ["Ga", 0.5, 0.5, 0.2163], ["Ga", 0.6667, 0.8333, 0.2163], ["Ga", 0.5, 0.0, 0.2163], ["Ga", 0.6667, 0.3333, 0.2163], ["Ga", 0.8333, 0.6667, 0.2163], ["Ga", 0.8333, 0.1667, 0.2163], ["N", 0.1667, 0.6667, 0.2296], ["N", 0.3333, 1.0, 0.2296], ["N", 0.1667, 0.1667, 0.2296], ["N", 0.3333, 0.5, 0.2296], ["N", 0.5, 0.8333, 0.2296], ["N", 0.5, 0.3333, 0.2296], ["N", 0.6667, 0.6667, 0.2296], ["N", 0.8333, 1.0, 0.2296], ["N", 0.6667, 0.1667, 0.2296], ["N", 0.8333, 0.5, 0.2296], ["N", 0.0, 0.8333, 0.2296], ["N", 1.0, 0.3333, 0.2296], ["H", 0.3333, 1.0, 0.2509], ["H", 0.1667, 0.1667, 0.2509], ["H", 0.3333, 0.5, 0.2509], ["H", 0.5, 0.8333, 0.2509], ["H", 0.6667, 0.6667, 0.2509], ["H", 0.6667, 0.1667, 0.2509], ["H", 0.8333, 0.5, 0.2509], ["H", 0.0, 0.8333, 0.2509], ["H", 1.0, 0.3333, 0.2509], ["O", 0.5026, 0.4871, 0.9629], ["O", 0.0005, 0.2985, 0.7394], ["B", 0.6368, 0.2852, 0.7544], ["O", 0.8661, 0.2288, 0.9616], ["O", 0.6487, 0.2922, 0.7824], ["O", 0.6302, 0.0487, 0.797], ["O", 0.3983, 0.1024, 0.6654], ["O", 0.5789, 0.1576, 0.7414], ["B", 0.055, 0.9091, 0.8944], ["O", 0.6736, 0.2441, 0.6962], ["O", 0.3686, 0.5634, 0.6849], ["Si", 0.001, 0.0545, 0.8144], ["O", 0.9386, 0.6867, 0.7683], ["Si", 0.4233, 0.2671, 0.6732], ["O", 0.8854, 0.0872, 0.8017], ["B", 0.3737, 0.5927, 0.7128], ["Si", 0.1651, 0.3546, 0.7343], ["O", 0.6847, 0.8489, 0.7834], ["B", 0.0149, 0.3026, 0.8886], ["O", 0.2485, 0.0054, 0.8451], ["O", 0.2424, 0.7906, 0.8535], ["O", 0.3618, 0.1603, 0.6199], ["O", 0.4624, 0.5792, 0.8703], ["Si", 0.5774, 0.741, 0.8646], ["O", 0.7711, 0.0712, 0.7519], ["O", 0.0244, 0.1185, 0.6635], ["B", 0.588, 0.9735, 0.9492], ["Si", 0.0136, 0.4407, 0.6501], ["Si", 0.1291, 0.8549, 0.7313], ["O", 0.1528, 0.1623, 0.8027], ["B", 0.2352, 0.6031, 0.8996], ["O", 0.452, 0.2969, 0.7061], ["Si", 0.5607, 0.4334, 0.7247], ["Si", 0.1491, 0.2695, 0.6716], ["O", 0.5094, 0.0065, 0.7027], ["O", 0.4756, 0.0215, 0.8814], ["O", 0.4771, 0.4558, 0.7497], ["O", 0.1124, 0.7696, 0.8074], ["O", 0.3234, 0.688, 0.964], ["B", 0.5609, 0.4725, 0.6393], ["Si", 0.3658, 0.9622, 0.687], ["O", 0.3044, 0.6732, 0.6241], ["O", 0.9555, 0.0437, 0.7219], ["O", 0.4943, 0.5425, 0.6469], ["O", 0.0784, 0.8311, 0.8755], ["O", 0.3509, 0.1507, 0.9638], ["O", 0.0624, 0.5691, 0.7798], ["O", 0.867, 0.8656, 0.6758], ["O", 0.256, 0.9503, 0.7103], ["B", 0.3817, 0.1127, 0.8411], ["O", 0.6952, 0.061, 0.8642], ["O", 0.018, 0.9604, 0.9633], ["O", 0.6457, 0.9553, 0.9726], ["O", 0.473, 0.2012, 0.9166], ["O", 0.1413, 0.3245, 0.9616], ["O", 0.7409, 0.8077, 0.7245], ["O", 0.1713, 0.8201, 0.6227], ["Si", 0.7668, 0.2316, 0.8616], ["O", 0.989, 0.8267, 0.7164], ["O", 0.1135, 0.7011, 0.7374], ["O", 0.6066, 0.7799, 0.6177], ["O", 0.9438, 0.9203, 0.6229], ["B", 0.1856, 0.6498, 0.8515], ["Si", 0.6173, 0.181, 0.8073], ["O", 0.6343, 0.3064, 0.9618], ["O", 0.6918, 0.7978, 0.8897], ["O", 0.101, 0.252, 0.8823], ["O", 0.1716, 0.2869, 0.7049], ["Si", 0.9034, 0.9761, 0.6503], ["O", 0.5605, 0.767, 0.6655], ["O", 0.1827, 0.6636, 0.9169], ["O", 0.959, 0.4259, 0.6186], ["O", 0.1473, 0.9315, 0.7617], ["Si", 0.8893, 0.1424, 0.7283], ["Si", 0.4921, 0.182, 0.949], ["Si", 0.5192, 0.1856, 0.8863], ["Si", 0.6963, 0.8473, 0.9216], ["O", 0.6457, 0.7566, 0.8344], ["O", 0.9288, 0.3051, 0.8685], ["B", 0.1006, 0.6389, 0.8049], ["O", 0.4987, 0.6897, 0.7241], ["O", 0.0024, 0.1877, 0.6082], ["Si", 0.0153, 0.3392, 0.9487], ["O", 0.6231, 0.5767, 0.707], ["O", 0.092, 0.6045, 0.6584], ["O", 0.8759, 0.3574, 0.6694], ["O", 0.9923, 0.8534, 0.9191], ["B", 0.1896, 0.8765, 0.8574], ["O", 0.6063, 0.9301, 0.9239], ["O", 0.1, 0.0482, 0.8905], ["O", 0.736, 0.2661, 0.8305], ["O", 0.6152, 0.4865, 0.6132], ["O", 0.6873, 0.28, 0.8835], ["O", 0.047, 0.5016, 0.9606], ["O", 0.2609, 0.5215, 0.73], ["B", 0.5897, 0.1366, 0.7139], ["O", 0.3169, 0.833, 0.6673], ["O", 0.4395, 0.2157, 0.8614], ["O", 0.5046, 0.0338, 0.9552], ["B", 0.4256, 0.5447, 0.8978], ["Si", 0.1797, 0.6656, 0.9506], ["O", 0.7548, 0.9743, 0.6459], ["B", 0.7972, 0.2569, 0.6876], ["O", 0.4844, 0.0294, 0.6243], ["B", 0.6398, 0.8417, 0.6426], ["O", 0.631, 0.7154, 0.9434], ["O", 0.6751, 0.4045, 0.7393], ["B", 0.5434, 0.5701, 0.9408], ["O", 0.0122, 0.3487, 0.9151], ["B", 0.0313, 0.641, 0.7605], ["B", 0.5576, 0.9717, 0.8712], ["O", 0.1934, 0.5725, 0.8727], ["B", 0.6204, 0.6928, 0.7182], ["O", 0.2918, 0.2738, 0.6618], ["B", 0.4743, 0.6255, 0.6653], ["O", 0.8531, 0.9541, 0.9312], ["O", 0.4466, 0.6129, 0.7923], ["O", 0.1209, 0.3827, 0.6563], ["O", 0.4585, 0.1178, 0.8184], ["O", 0.0024, 0.0673, 0.8477], ["Si", 0.4829, 0.4908, 0.7824], ["O", 0.1337, 0.7706, 0.9631], ["O", 0.1271, 0.5801, 0.8272], ["Si", 0.6114, 0.7116, 0.8023], ["O", 0.6447, 0.5853, 0.794], ["Si", 0.2207, 0.7325, 0.6417], ["Si", 0.743, 0.0145, 0.7834], ["Si", 0.0394, 0.8294, 0.7862], ["B", 0.0693, 0.1226, 0.8725], ["O", 0.209, 0.2939, 0.7606], ["O", 0.9672, 0.9, 0.8036], ["B", 0.9589, 0.9263, 0.9382], ["O", 0.4998, 0.8321, 0.8668], ["O", 0.3238, 0.5618, 0.9103], ["O", 0.3765, 0.3433, 0.7967], ["O", 0.5065, 0.5151, 0.9144], ["Si", 0.8895, 0.8875, 0.7089], ["B", 0.4147, 0.0914, 0.6328], ["O", 0.8322, 0.1644, 0.699], ["O", 0.5626, 0.3735, 0.6565], ["B", 0.2435, 0.2663, 0.7861]]}, "definitions": "The barrier for holes is the channel's valence edge less the insulator's, and that for electrons is the insulator's conduction edge less the channel's. By our own rule, the glass's valence edge passes over one filled level for every 20 anions, which in oxides usually puts it 0.2 to 0.7 eV under the highest, and with nitrogen can put it further. Its conduction edge passes over up to as many empty levels that are spread over fewer than ten atoms.", "run_times": ["r²SCAN and HSE06 on the channel's crystal (4 atoms): 11 s on 16 vCPUs (Intel Xeon).", "melt, quench and vibrations of the glass with PET-MAD, 6 runs (121 atoms): 1,122 to 1,188 s each on 4 vCPUs (Intel Xeon).", "r²SCAN relaxation of the glass in the DFT code, 6 runs (121 atoms): 136 to 361 s each on 16 vCPUs (AMD EPYC, Intel Xeon).", "levels of the glass in the DFT code, once with HSE06 and twice with dielectric-dependent PBE0, 6 runs (121 atoms): 180 to 384 s each on 16 vCPUs (AMD EPYC, Intel Xeon).", "melt and quench of the insulator on the channel with PET-MAD, 10 runs (309 atoms): 1,429 to 2,361 s each on 16 vCPUs (AMD EPYC).", "r²SCAN relaxation of the stack in the DFT code, 10 runs (399 atoms): 293 to 725 s each on 16 vCPUs (AMD EPYC, Intel Xeon)."]}